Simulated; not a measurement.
{"formula": "Cu2BeSiTe4", "space_group": "I-42m", "property": "second-order optical susceptibility", "method": {"name": "r²SCAN perturbation theory to third order, for the electrons at low frequency with the ions held, on the structure from r²SCAN+rVV10", "program": "The DFT code, with our own scripts for the figures over directions", "known_error": "The error of these figures isn't known, since our tests against measurement counted no such run."}, "notes": ["The response has local fields but no excitons, and keeps r²SCAN's own gap, which is about 0.3 eV on its k-mesh, though a mesh can miss the band edges.", "Copper's filled 3d levels lie too high in r²SCAN, which often makes the gap far too narrow, so the electrons' response may be several times too large.", "A direction in square brackets is a lattice vector's.", "If spin–orbit coupling, which this response leaves out, makes the real gap narrower than r²SCAN's is without it, the electrons' response is probably larger, and if it closes or inverts the gap these values don't hold.", "The remaining notes are on the crystal's structure and ground state.", "The ground state's two gaps alone don't show whether spin–orbit coupling has inverted the bands.", "r²SCAN+rVV10 puts Cu's and Ag's filled d levels too high, so such a compound's gap is typically 0.6 to 1.1 eV too narrow, and can close.", "With spin–orbit coupling a gap in r²SCAN+rVV10 is usually too narrow, unless the bands are inverted, so it needn't be nearer the real one than the gap without."], "caution": "Some of these results are doubtful; see the notes after them.", "values": {"powder_d_pm_per_V": null, "largest_d_with_pump_and_harmonic_polarised_alike_pm_per_V": null}, "structure": {"cell": {"a": 5.786, "c": 11.838}, "sites": [["Cu", "4d", 0, 0.5, 0.25], ["Be", "2a", 0, 0, 0], ["Si", "2b", 0, 0, 0.5], ["Te", "8i", 0.244, 0.244, 0.1245]], "relaxed_in": "r²SCAN+rVV10", "starting_structure": "a calculated one, made by putting other elements into a structure from the Materials Project or the Crystallography Open Database and relaxing it with the learned potential PET-OMat"}, "ground_state": {"method": "r²SCAN+rVV10", "program": "dft", "energy_above_hull_meV_per_atom": 33, "magnetic_order": "none"}, "notes_on_the_results": {"notes": ["This run failed a check, so its figures are only in these notes, as calculated, and aren't given as values. In r²SCAN+rVV10 the least direct gap is only 0.54 eV, under our limit of 0.7 eV, below which a response of third order depends strongly on the gap, and may not be converged.", "d = χ⁽²⁾/2 in pm/V, with x, y and z along a, b and c: d₁₄ = +132, and symmetry gives the rest.", "Kurtz and Perry's root mean square over orientations, as for a powder, is 112 pm/V. With the pump and its harmonic polarised alike, d reaches 153 pm/V, along [221].", "The electrons' refractive index at low frequency is 3.234 for light polarised across c and 3.350 along it. Miller's ratio, the powder's d over the cube of the mean susceptibility of 9.71, is 0.122 pm/V. The run bounds its own numerical error at 0.25 pm/V in an entry of d."]}, "run_times": {"this_property": ["r²SCAN DFPT Raman tensors and χ⁽²⁾ with their ground state (8 atoms, 4×4×4 k-mesh, 9×9×9 k-mesh for the density and further k-points of its own for the field's response): 10 min on 16 vCPUs (AMD EPYC)."]}}